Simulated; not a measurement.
{"molecule": "HfF2(NMe2)", "what": "The cross section and rate for the ionisation of (dimethylamido)difluorohafnium by electrons, with its polarisability, in the gas", "formula": "C2H6F2HfN", "ligands": {"NMe2": "dimethylamido"}, "about": "Each species is calculated as one molecule in vacuum, in its lowest form found. Molecules are chosen to fill series, and some have never been made.", "series": ["The ions of MF2(NMe2), in the gas", "The ions of Hf(NMe2)X2, in the gas", "The ions of HfF2X, in the gas", "The ions of HfFₙ(NMe2), in the gas", "The ions of HfF₃₋ₙ(NMe2)ₙ, in the gas", "The ions of HfF2(NMe2)ₙ, in the gas"], "method": {"structure": "The lowest form found of the neutral, a doublet, from starts that the learned potential OrbMol-v2 proposed. It was relaxed in ωB97X-D3(BJ), in PySCF.", "cross_section": "The binary-encounter-Bethe (BEB) model of Kim and Rudd (Phys. Rev. A 50, 3954), a formula with no fitted constant, on the binding and kinetic energies of Hartree–Fock orbitals from PySCF 2.15.1. Those are in def2-TZVP. The level with the largest share (100%) of the orbital that ωB97X-D3(BJ)'s ion lacks is moved to ωB97M-V's vertical ionisation energy, as is any that lies above that, and the others keep Hartree–Fock's energies, which are often too deep. The rates depend strongly on those levels, so they're rougher than the peak. It's the total over all the ions that a collision gives, but leaves out excitation followed by autoionisation. Orbitals of like energies are listed together. Atoms beyond Ne have that basis uncontracted, and SBKJC core potentials, after Huo and Kim (Chem. Phys. Lett. 319, 576). Ionisation from those cores is left out.", "on_G₀W₀'s_levels": "The same sum, on ωB97X-D3(BJ)'s orbitals in that basis, with their binding energies from PySCF's G₀W₀ (density-fitted, by analytic continuation), and with no level moved. Each estimates a band of the photoelectron spectrum, without spin–orbit coupling, though beyond about 20 eV a real band often breaks up into satellites. Levels that DFT puts deeper than 40 eV only keep DFT's energies, and are marked so. A level's make-up is Löwdin's, in the free atoms' orbitals. Each spin has levels of its own, which only roughly stand for the ion's multiplets.", "dipole_and_polarisability": "ωB97M-V without its VV10 term, in PySCF, with all electrons in x2c-TZVPPall and diffuse functions. The polarisability is the electronic part alone, from the dipole in small static fields."}, "checks_against_measurements": ["On 1 measured peak cross section of a transition metal's compound, BEB on Hartree–Fock's levels is off by 0.30 Å² (2.0%), but that is too few to judge. BEB on G₀W₀'s levels is off by 9.7%.", "The rates, and the cross sections away from the peak, aren't checked.", "On 23 measured first photoelectron bands of transition metals' compounds (mostly closed shells), G₀W₀ is off by a mean of 0.25 eV (2.6%) and at most 0.7 eV, which passes the limit of 5% that was set beforehand. Their deeper levels aren't checked.", "On 16 measured polarisabilities (of hydrides, halides, three metallocenes and OsO4), ωB97M-V is off by a mean of 0.31 Å³ (3.6%), which passes the limit of 6% that was set beforehand, as do its trends. It had no case like this one, so this counts as unchecked."], "vertical_ionisation_energy_eV": {"ωB97M-V": 7.04, "PBE0-D3(BJ)": 7.1, "r²SCAN-D4": 7.14, "B2GP-PLYP-D3(BJ)": 7.02, "CCSD(T)": 7.01}, "Hartree–Fock_orbitals_[binding_eV,kinetic_eV,electrons]": [[7.8, 23.1, 1, "moved to the ionisation energy"], [9.8, 37.6, 1], [10.1, 39.8, 1], [12.9, 43.5, 2], [14.4, 34.2, 2], [15.1, 27.7, 2], [16.6, 45.9, 2], [16.6, 79.2, 7], [16.9, 79.0, 1], [17.2, 26.6, 2], [17.3, 71.0, 2], [17.4, 43.4, 2], [17.9, 67.5, 2], [22.9, 40.4, 2], [26.3, 36.9, 2], [32.3, 47.3, 2], [39.9, 99.2, 2], [41.1, 101.6, 2], [44.2, 44.5, 1], [45.7, 45.4, 3], [46.5, 51.7, 2], [81.7, 33.1, 2], [306.4, 436.0, 4], [423.1, 601.9, 2], [714.2, 1013.4, 4]], "BEB_cross_section_Å²": {"8 eV": 0.182, "10 eV": 0.566, "12 eV": 1.11, "15 eV": 1.94, "20 eV": 4.21, "30 eV": 8.18, "50 eV": 11.8, "70 eV": 12.9, "100 eV": 13.0, "200 eV": 10.9, "500 eV": 6.69, "1000 eV": 4.14}, "its_peak": {"eV": 86, "Å²": 13.1}, "BEB_rate_coefficient_for_Maxwellian_electrons_m³_per_s": {"kT = 2 eV": {"value": 6.8e-16, "with_the_methods'_highest_and_lowest_ionisation_energies": [6.3e-16, 6.9e-16]}, "kT = 3 eV": {"value": 3.6e-15, "with_the_methods'_highest_and_lowest_ionisation_energies": [3.4e-15, 3.6e-15]}, "kT = 5 eV": {"value": 1.8e-14, "with_the_methods'_highest_and_lowest_ionisation_energies": [1.8e-14, 1.8e-14]}, "kT = 10 eV": {"value": 8.5e-14, "with_the_methods'_highest_and_lowest_ionisation_energies": [8.5e-14, 8.6e-14]}}, "on_G₀W₀'s_levels": {"G₀W₀_levels_[binding_eV,kinetic_eV,electrons,make-up]": [[7.0, 23.0, 1, "56% Hf 5d, 41% Hf 6s"], [9.2, 39.7, 2, "64% N 2p"], [11.9, 47.3, 2, "42% N 2p"], [13.6, 38.3, 2, "49% C 2p, 30% H 1s"], [14.3, 81.1, 4, "93% F 2p"], [14.4, 28.8, 2, "59% C 2p, 37% H 1s"], [14.7, 77.7, 6, "86% F 2p"], [15.5, 78.6, 2, "85% F 2p"], [15.7, 38.4, 2, "42% C 2p, 26% N 2p"], [16.0, 26.5, 2, "52% C 2p, 25% H 1s"], [16.4, 31.1, 2, "46% C 2p, 22% H 1s"], [20.5, 41.4, 2, "31% H 1s, 22% C 2s"], [23.4, 38.1, 2, "48% C 2s, 31% H 1s"], [27.7, 47.9, 2, "42% N 2s, 27% C 2s"], [34.6, 106.5, 3, "87% F 2s"], [35.3, 106.0, 1, "87% F 2s"], [41.0, 43.6, 3, "98% Hf 5p", "DFT's"], [41.7, 44.7, 3, "90% Hf 5p", "DFT's"], [73.3, 33.5, 2, "98% Hf 5s", "DFT's"], [280.5, 435.5, 4, "99% C 1s", "DFT's"], [392.1, 601.4, 2, "100% N 1s", "DFT's"], [672.8, 1012.9, 4, "100% F 1s", "DFT's"]], "BEB_cross_section_Å²": {"8 eV": 0.181, "10 eV": 0.66, "12 eV": 1.26, "15 eV": 2.37, "20 eV": 5.43, "30 eV": 9.94, "50 eV": 13.9, "70 eV": 15.0, "100 eV": 14.9, "200 eV": 12.4, "500 eV": 7.53, "1000 eV": 4.64}, "its_peak": {"eV": 82, "Å²": 15.1}, "BEB_rate_coefficient_for_Maxwellian_electrons_m³_per_s": {"kT = 2 eV": 7.7e-16, "kT = 3 eV": 4.3e-15, "kT = 5 eV": 2.2e-14, "kT = 10 eV": 1e-13}, "agreement": "Its first level, at 7.04 eV, is within 1% of ωB97M-V's vertical ionisation energy. Its peak is 16% above that on Hartree–Fock's levels, and its rate at kT = 3 eV is 20% above theirs."}, "in_ωB97M-V": {"dipole_moment_D": 2.67, "mean_polarisability_Å³": 12.5}, "atoms_in_ωB97X-D3(BJ)_Å": "Hf 0.000 0.000 0.000; F -0.386 1.290 1.377; F -1.258 -1.186 -0.848; C 2.355 -1.014 -1.667; N 1.907 -0.124 -0.610; C 2.987 0.665 -0.041; H 1.515 -1.591 -2.068; H 2.801 -0.451 -2.498; H 3.105 -1.726 -1.299; H 3.461 1.298 -0.802; H 2.611 1.320 0.752; H 3.762 0.022 0.396", "run_times": ["ωB97X-D3(BJ) relaxations of a neutral species, with its vibrations, and its single points in four functionals and with spin–orbit coupling, and its ions at that structure, its Hartree–Fock orbitals and its dipole in small fields, in PySCF (12 atoms): 1,108 s on 8 vCPUs (AMD EPYC).", "ωB97X-D3(BJ) single points of a neutral and its cation, with the neutral's Hartree–Fock orbitals and G0W0 levels, in PySCF (12 atoms): 96 s on 8 vCPUs (AMD EPYC)."]}